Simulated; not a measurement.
{"step": "Ru(acac)2* + H* → Ru(acac)* + Hacac*", "abbreviations": {"Hacac": "acetylacetone (enol), C5H8O2", "acac": "acetylacetonate, C5H7O2"}, "face": "Ru(0001)", "about": "Part of a network of reactions for the thermal atomic layer deposition of Ru on itself. The slab was cut from the crystal at rev-vdW-DF2's lattice (a = 2.711, c = 4.276 Å), and is 6.4 Å thick, with its lowest 50% of atoms held. In rev-vdW-DF2's tests of this slab with Cl, CO and an adatom, a finer k-mesh than the energies' moved an energy of adsorption by up to 0.01 eV (0.5%), a wider cell (where the site was the same) by 0.01 eV (0.6%), and more held layers by 0.07 eV (3.3%), where the percentages are of those energies' mean size.", "method": "Plane-wave PAW DFT in our DFT code. rev-vdW-DF2 made the structures and vibrations, from starts that learned potentials proposed, and r²SCAN+rVV10, optB88-vdW and RPBE are single points on those structures. optB88-vdW is close kin to rev-vdW-DF2, so their agreement shows little, and RPBE has no dispersion, so it binds large fragments too weakly. A star marks what is adsorbed. Each fragment is alone in its cell on a clean face, where a film that grows is crowded and rough. Energies are electronic, with no zero-point energy unless they say so. The slab is Ru100, with its lowest 50 atoms held, in a cell of 1.59 nm² by 25 Å, with a dipole correction. Its k-mesh is 2×2 shifted for structures and 3×3 shifted for energies, which are extrapolated from a Gaussian smearing of 0.2 eV. Each energy had a search for lower electronic states. rev-vdW-DF2's also tested for a magnet, and the other methods have spin only where it found one. Wavenumbers are with the slab held still, so by the reduced mass the stretch of a bond to one of its atoms is too low, by up to about half where that atom is much the lighter. Reactants and products are each at their lowest found, and apart, from runs that aren't among those timed here. Atoms count as bonded within 1.22 times the sum of their covalent radii plus 0.1 Å, and hollows of different stacking aren't told apart.", "search": "The learned potential PET-MAD began 64 scans, and refined the lowest. Another learned potential climbed from 32 copies of the lowest tops. DFT tried 2 of the lowest paths, and a lower one may exist. Moves between sites and conformers are taken to be faster than the step. One calculator jumped between all these structures, which is the likely cause of any warning on its trajectory's energy.", "known_errors": ["Against 15 barriers of small molecules on Ru, Rh, Ir and NiAl, derived from measurements (three are those of functionals that match molecular beams, one of them RPBE), the mean absolute error was 0.41 eV (46% of the mean size) in rev-vdW-DF2, 0.50 (55%) in r²SCAN+rVV10, 0.35 (39%) in optB88-vdW and 0.16 (18%) in RPBE. On average rev-vdW-DF2 put the 7 from the gas 0.56 eV (77%) too low, the 5 splittings on the surface 0.29 eV (31%) too low and the 3 recombinations 0.28 eV (22%) too high. In rev-vdW-DF2, 29 differences between them of over 0.2 eV (0.87 on average) were 58% off, and 86% had the right sign. So rev-vdW-DF2 missed our pass mark (0.2 eV and 25%, with differences under 50% off and 85% right in sign). RPBE met it. Trends between faces are barely tested. No measured case had a halogen, a precursor or a large ligand, or was on Mo or a silicide.", "In all 26 whole reactions that were checked against tabulated enthalpies (of metal halides, carbonyls and RuO₄), all four methods put the way from the gaseous precursor to the film too far uphill, by a mean 1.6 to 1.9 eV a molecule (47% to 57% of the mean size). Their spread doesn't show this error, and how it's shared among the steps is unknown.", "A random 162 steps were searched again on PET-MAD alone, about three times as hard and from another seed. In rev-vdW-DF2 its top was over 0.1 eV lower (about 14% of a typical barrier) in 24, and that much higher in 11. Only 10 of the lower ones were converged saddles that lead to the products, and those were at most 0.5 eV lower.", "As a test of the program alone, VASP made r²SCAN+rVV10 single points on the same structures for 1099 steps of smaller fragments without spin. Its barriers differed from our DFT code's by a mean 0.004 eV (0.6% of their mean size), and by at most 0.03."], "outcome": "The top is a saddle that was converged on DFT's forces, with a negative curvature along its mode. DFT relaxations from its two sides gave the structures before and after it. Those could stop at 0.05 eV/Å, so either may be a shelf and no true minimum. It's the highest point of a path of several stages, not all of which DFT followed. An earlier saddle, 0.11 eV lower in rev-vdW-DF2, changes how the reactants are bound, and this top is from a further search that began beyond it.", "top_above_the_reactants_eV": {"rev-vdW-DF2": 1.95, "r²SCAN+rVV10": 2.18, "optB88-vdW": 1.8, "RPBE": 1.21, "range": "0.97 eV, 54% of their mean size (0.38 eV without RPBE)"}, "reaction_energy_eV": {"rev-vdW-DF2": 0.8, "r²SCAN+rVV10": 1.0, "optB88-vdW": 0.65, "RPBE": -0.52, "range": "1.52 eV, 205% of their mean size (0.35 eV without RPBE)", "signs": "differ, but only by RPBE's"}, "rates": {"about": "By transition-state theory, at kT/h over the highest in free energy of the top and the two sides, with no tunnelling, diffusion or count of equivalent paths. Where two fragments meet, a constant is per site, and is to be multiplied by both coverages. The adsorbate's atoms vibrate harmonically on a rigid slab, with imaginary modes and those under 50 cm⁻¹ raised to that, which understates the entropy of what is loosely bound.", "°C": [200, 300, 400], "forward": {"rev-vdW-DF2_zero_point_change_to_the_top_eV": 0.1, "rev-vdW-DF2_prefactor_over_the_top_at_300_°C_per_s": "1.2e+15", "log10_rate_constant_per_s": {"rev-vdW-DF2": [-6.9, -3.0, -0.2], "r²SCAN+rVV10": [-9.3, -5.0, -1.9], "optB88-vdW": [-5.3, -1.7, 0.9], "RPBE": [1.0, 3.5, 5.3], "range": [10.3, 8.5, 7.2], "range_without_RPBE": [4.0, 3.3, 2.8]}}, "backward": {"rev-vdW-DF2_zero_point_change_to_the_top_eV": -0.03, "rev-vdW-DF2_prefactor_over_the_top_at_300_°C_per_s": "2.7e+12", "log10_rate_constant_per_s": {"rev-vdW-DF2": [0.4, 2.6, 4.1], "r²SCAN+rVV10": [0.2, 2.3, 3.9], "optB88-vdW": [0.5, 2.6, 4.1], "RPBE": [-5.6, -2.4, -0.2], "range": [6.1, 5.0, 4.3], "range_without_RPBE": [0.3, 0.3, 0.2]}}}, "in_rev-vdW-DF2": {"apart": {"Ru(acac)2*": "Ru to 3 Ru; C to 1 Ru (×6); O to 1 Ru (×4)", "H*": "H to 3 Ru", "Ru(acac)*": "Ru to 3 Ru; O to 1 Ru", "Hacac*": "C to 1 Ru (×3); O to 1 Ru (×2)"}, "along_the_path": {"before": {"eV_against_the_top_on_the_structures_mesh": -0.28, "parting_Ru1–O21_Å": 2.04, "forming_O29–H30_Å": 0.99, "bonded": "Ru to 3 Ru; C to 1 Ru (×5); O to 1 Ru (×2)"}, "top": {"eV_against_the_top_on_the_structures_mesh": 0.0, "parting_Ru1–O21_Å": 2.13, "forming_O29–H30_Å": 1.0, "bonded": "Ru to 3 Ru; C to 1 Ru (×4); O to 1 Ru (×2)"}, "after": {"eV_against_the_top_on_the_structures_mesh": -0.34, "parting_Ru1–O21_Å": 3.32, "forming_O29–H30_Å": 1.02, "bonded": "Ru to 3 Ru; C to 2 Ru; C to 1 Ru (×3); O to 1 Ru (×2)"}}, "at_the_top": {"bonds_to_the_slab_Å": {"Ru1–Ru(s)": [2.38, 2.53, 2.7], "C8–Ru(s)": [2.36], "C20–Ru(s)": [2.21], "O21–Ru(s)": [2.09], "C22–Ru(s)": [2.29], "C24–Ru(s)": [2.15], "O29–Ru(s)": [2.37]}, "own_bonds_Å": {"C2–C6": 1.5, "Ru1–O7": 2.12, "C6–O7": 1.26, "C6–C8": 1.46, "C8–C10": 1.44, "C10–C11": 1.5, "Ru1–O15": 2.07, "C10–O15": 1.28, "C16–C20": 1.51, "Ru1–O21": 2.13, "C20–O21": 1.43, "C20–C22": 1.48, "C22–C24": 1.45, "C24–C25": 1.51, "C24–O29": 1.43}, "bader_charge_e": -0.62, "bader_charges_e": {"Ru1": 0.68, "C2": 0.0, "C6": 0.81, "O7": -1.08, "C8": -0.15, "C10": 0.74, "C11": 0.01, "O15": -1.08, "C16": 0.03, "C20": 0.34, "O21": -1.04, "C22": -0.13, "C24": 0.33, "C25": 0.03, "O29": -1.05}, "work_function_eV": {"clean": 5.29, "with_it": 4.17}, "d_band_centre_of_the_bonded_atoms_when_clean_eV": -1.46, "largest_move_of_a_slab_atom_Å": 0.17, "wavenumbers_cm-1": "31i 40 67 70 70 83 99 108 123 130 142 159 172 172 186 207 227 233 237 244 257 262 268 295 304 373 384 399 424 428 468 471 533 545 564 600 649 724 764 767 835 848 889 900 923 970 974 982 992 996 1001 1008 1028 1081 1150 1155 1199 1217 1268 1326 1335 1344 1346 1349 1380 1390 1391 1398 1411 1415 1418 1420 1423 1433 1497 2879 2894 2920 2927 2934 2981 2990 2991 2995 3015 3018 3028 3033 3047 3199", "structure_Å": "Ru1 0.00 0.00 1.96; C2 2.54 3.08 3.55; H3 2.73 3.97 2.94; H4 3.43 2.43 3.55; H5 2.34 3.40 4.59; C6 1.35 2.33 3.03; O7 1.33 1.08 3.19; C8 0.23 3.09 2.49; H9 0.34 4.17 2.61; C10 -1.07 2.58 2.83; C11 -2.13 3.48 3.37; H12 -3.13 3.12 3.11; H13 -2.01 4.51 3.01; H14 -2.05 3.49 4.48; O15 -1.32 1.32 2.85; C16 1.70 -3.68 3.18; H17 2.58 -3.06 2.97; H18 2.02 -4.73 3.20; H19 1.30 -3.41 4.18; C20 0.64 -3.47 2.12; O21 0.20 -2.11 2.07; C22 -0.54 -4.36 2.14; H23 -0.35 -5.37 2.53; C24 -1.94 -3.99 2.15; C25 -2.92 -4.86 2.91; H26 -2.69 -5.92 2.75; H27 -3.95 -4.67 2.58; H28 -2.86 -4.63 3.99; O29 -2.35 -2.62 2.27; H30 -1.50 -2.11 2.37; Ru(s) -0.11 -1.87 0.01; Ru(s) -1.60 0.42 0.05; Ru(s) 1.32 0.40 0.03; Ru(s) -0.11 2.80 0.17; Ru(s) 1.20 -4.19 0.11; Ru(s) -1.53 -4.33 0.07; Ru(s) -2.87 -1.95 0.05"}}, "notes": ["Whatever has over nine atoms other than H is in a wider cell than the rest. Each energy is taken against its own cell's clean slab."], "run_times": ["a search for a fragment's poses with the learned potential PET-MAD (129 atoms): 462 s on 16 vCPUs (AMD EPYC).", "a search for a step's saddles with the learned potential PET-MAD, 2 runs (130 atoms): 4,700 to 5,606 s each on 16 vCPUs (AMD EPYC).", "rev-vdW-DF2 search for a saddle and its ends in our DFT code, with the learned potential PET-MAD choosing the steps, 2 runs (130 atoms): 2,661 to 3,393 s each on 16 vCPUs (AMD EPYC).", "rev-vdW-DF2 relaxation of a slab in our DFT code (100 atoms): 82 s on 16 vCPUs (AMD EPYC).", "rev-vdW-DF2 single point on a slab in our DFT code, with a search for lower electronic states, 3 runs (100 to 130 atoms): 47 to 1,503 s each on 16 vCPUs (AMD EPYC).", "r²SCAN+rVV10 single point on a slab in our DFT code, with a search for lower electronic states, 2 runs (100 to 130 atoms): 266 to 793 s each on 16 vCPUs (AMD EPYC).", "optB88-vdW single point on a slab in our DFT code, with a search for lower electronic states, 2 runs (100 to 130 atoms): 78 to 157 s each on 16 vCPUs (AMD EPYC).", "RPBE single point on a slab in our DFT code, with a search for lower electronic states, 2 runs (100 to 130 atoms): 54 to 111 s each on 16 vCPUs (AMD EPYC).", "searches for saddles and their ends with a learned potential, and not DFT (130 atoms): 28 s on one shared H100.", "rev-vdW-DF2 force constants of an adsorbate by finite differences in our DFT code, 5 runs (130 atoms): 1,559 to 1,749 s each on 16 vCPUs (AMD EPYC)."]}